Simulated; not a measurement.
{"material": "amorphous Sc₀.₆Si₀.₄O₁.₀₃N₀.₄₄ on GaN", "family": "amorphous insulators on GaN and silicon carbide", "design": {"channel": "GaN", "host": "Sc", "guest": "Si", "share": 0.4, "nitrogen": 0.3}, "what": "one periodic stack of amorphous Sc₀.₆Si₀.₄O₁.₀₃N₀.₄₄ and GaN(0001), with two interfaces", "formula": "Ga120Sc30H18N144O58Si20", "method": "Quenched from the melt with the learned potential PET-MAD, and partly relaxed in r²SCAN with the channel's inner planes held. The barriers use this stack's line-up, HSE06 edges for the channel, and dielectric-dependent PBE0 edges for the vibrating glass. The channel is two mirrored halves, whose backs are capped with hydrogen and face each other across a gap.", "check_against_measurements": {"summary": "Barriers for holes were compared with 18 photoemission values from three groups, mostly of simple oxides on GaN. A change of insulator within one group's values was 0.63 eV off, against 1.03 eV for predicting no change, but among the metal oxides alone it was hardly better than predicting no change. Barriers for electrons failed the same check (1.6 eV off, no better than no change), and oxynitrides, the interface's own dipole and the other properties are unchecked.", "properties": {"barrier for holes": {"bar": "missed, with an error in a change of 0.63 eV, where 0.5 was allowed and predicting no change gives 1.03", "least_change_taken_as_resolved": "0.65 eV"}}, "failed": {"barrier for electrons": "an error in a change of 1.63 eV, against a bar of 0.50 and 1.60 for predicting no change"}}, "known_limit": "Against 12 measured cases on GaN and SiC, ten of this method's conduction edges were within about 0.8 eV, as often high as low. MgO's was about 3 eV too low, and that of an oxide of Al and Ti 1.5 eV too high. So a change in the barrier for electrons between insulators was no better than predicting none.", "caveats": ["By our own rule, a cell is partly crystallised if its cations' strongest Bragg peak is over half a perfect crystal's. Glassy ones have 0.15 to 0.4 of it, and some lie between.", "The hybrid's gaps of these glasses can miss those of real films by about 2 eV either way. Silica's is 9.9 eV against a measured 8.9 (Afanas'ev and Stesmans, 2000), and MgO's barriers on GaN are 2.3 eV for holes and 0.1 for electrons, against a measured 1.2 and 2.8 (Supardan and colleagues, 2019)."], "quench_ps": 13.8, "partly_crystallised": false, "strongest_bragg_peak_of_the_cations": 0.201, "barriers_ev": {"electrons": 2.304, "holes": -0.171}, "r2scan_gap_at_one_k_point_ev": 1.237, "largest_force_left_ev_angstrom": 0.119, "structure_from_learned_potential": {"lattice_angstrom": [[9.567, 5.524, 0.0], [-9.567, 5.524, 0.0], [0.0, 0.0, 46.682]], "sites_fractional": [["Ga", 1.0, 0.4981, 0.6], ["Ga", 0.1668, 0.8327, 0.6004], ["Ga", 0.9961, 0.9974, 0.5989], ["Ga", 0.166, 0.3309, 0.5982], ["Ga", 0.3381, 0.6687, 0.6036], ["Ga", 0.3257, 0.1652, 0.6039], ["Ga", 0.5014, 0.4992, 0.6028], ["Ga", 0.6666, 0.8347, 0.5975], ["Ga", 0.4943, 0.0045, 0.5999], ["Ga", 0.6678, 0.3363, 0.5992], ["Ga", 0.8327, 0.6693, 0.6014], ["Ga", 0.8322, 0.1661, 0.6009], ["N", 0.1698, 0.6676, 0.5879], ["N", 0.3279, 0.002, 0.587], ["N", 0.1648, 0.1637, 0.5863], ["N", 0.3354, 0.5006, 0.5881], ["N", 0.499, 0.8383, 0.5877], ["N", 0.4941, 0.3291, 0.5885], ["N", 0.6648, 0.6641, 0.5869], ["N", 0.8322, 0.0022, 0.5856], ["N", 0.6648, 0.1665, 0.5871], ["N", 0.8361, 0.5053, 0.5871], ["N", 0.9999, 0.8306, 0.5872], ["N", 0.999, 0.3314, 0.5864], ["Ga", 0.1677, 0.6669, 0.5458], ["Ga", 0.3323, 0.0009, 0.5453], ["Ga", 0.1673, 0.1661, 0.5449], ["Ga", 0.3344, 0.5009, 0.5458], ["Ga", 0.499, 0.8337, 0.5454], ["Ga", 0.4981, 0.3323, 0.5461], ["Ga", 0.6663, 0.6652, 0.5451], ["Ga", 0.8336, 0.0011, 0.5445], ["Ga", 0.6667, 0.1664, 0.5452], ["Ga", 0.8342, 0.5014, 0.5452], ["Ga", 1.0, 0.8324, 0.5452], ["Ga", 0.9996, 0.3328, 0.5449], ["N", 0.0, 0.5, 0.5317], ["N", 0.1667, 0.8333, 0.5317], ["N", 0.0, 0.0, 0.5317], ["N", 0.1667, 0.3333, 0.5317], ["N", 0.3333, 0.6667, 0.5317], ["N", 0.3333, 0.1667, 0.5317], ["N", 0.5, 0.5, 0.5317], ["N", 0.6667, 0.8333, 0.5317], ["N", 0.5, 0.0, 0.5317], ["N", 0.6667, 0.3333, 0.5317], ["N", 0.8333, 0.6667, 0.5317], ["N", 0.8333, 0.1667, 0.5317], ["Ga", 0.0, 0.5, 0.4898], ["Ga", 0.1667, 0.8333, 0.4898], ["Ga", 0.0, 0.0, 0.4898], ["Ga", 0.1667, 0.3333, 0.4898], ["Ga", 0.3333, 0.6667, 0.4898], ["Ga", 0.3333, 0.1667, 0.4898], ["Ga", 0.5, 0.5, 0.4898], ["Ga", 0.6667, 0.8333, 0.4898], ["Ga", 0.5, 0.0, 0.4898], ["Ga", 0.6667, 0.3333, 0.4898], ["Ga", 0.8333, 0.6667, 0.4898], ["Ga", 0.8333, 0.1667, 0.4898], ["N", 0.1667, 0.6667, 0.476], ["N", 0.3333, 1.0, 0.476], ["N", 0.1667, 0.1667, 0.476], ["N", 0.3333, 0.5, 0.476], ["N", 0.5, 0.8333, 0.476], ["N", 0.5, 0.3333, 0.476], ["N", 0.6667, 0.6667, 0.476], ["N", 0.8333, 1.0, 0.476], ["N", 0.6667, 0.1667, 0.476], ["N", 0.8333, 0.5, 0.476], ["N", 0.0, 0.8333, 0.476], ["N", 1.0, 0.3333, 0.476], ["Ga", 0.1667, 0.6667, 0.4341], ["Ga", 0.3333, 1.0, 0.4341], ["Ga", 0.1667, 0.1667, 0.4341], ["Ga", 0.3333, 0.5, 0.4341], ["Ga", 0.5, 0.8333, 0.4341], ["Ga", 0.5, 0.3333, 0.4341], ["Ga", 0.6667, 0.6667, 0.4341], ["Ga", 0.8333, 1.0, 0.4341], ["Ga", 0.6667, 0.1667, 0.4341], ["Ga", 0.8333, 0.5, 0.4341], ["Ga", 0.0, 0.8333, 0.4341], ["Ga", 1.0, 0.3333, 0.4341], ["N", 0.0, 0.5, 0.4204], ["N", 0.1667, 0.8333, 0.4204], ["N", 0.0, 0.0, 0.4204], ["N", 0.1667, 0.3333, 0.4204], ["N", 0.3333, 0.6667, 0.4204], ["N", 0.3333, 0.1667, 0.4204], ["N", 0.5, 0.5, 0.4204], ["N", 0.6667, 0.8333, 0.4204], ["N", 0.5, 0.0, 0.4204], ["N", 0.6667, 0.3333, 0.4204], ["N", 0.8333, 0.6667, 0.4204], ["N", 0.8333, 0.1667, 0.4204], ["Ga", 0.0, 0.5, 0.3785], ["Ga", 0.1667, 0.8333, 0.3785], ["Ga", 0.0, 0.0, 0.3785], ["Ga", 0.1667, 0.3333, 0.3785], ["Ga", 0.3333, 0.6667, 0.3785], ["Ga", 0.3333, 0.1667, 0.3785], ["Ga", 0.5, 0.5, 0.3785], ["Ga", 0.6667, 0.8333, 0.3785], ["Ga", 0.5, 0.0, 0.3785], ["Ga", 0.6667, 0.3333, 0.3785], ["Ga", 0.8333, 0.6667, 0.3785], ["Ga", 0.8333, 0.1667, 0.3785], ["N", 0.1667, 0.6667, 0.3648], ["N", 0.3333, 1.0, 0.3648], ["N", 0.1667, 0.1667, 0.3648], ["N", 0.3333, 0.5, 0.3648], ["N", 0.5, 0.8333, 0.3648], ["N", 0.5, 0.3333, 0.3648], ["N", 0.6667, 0.6667, 0.3648], ["N", 0.8333, 1.0, 0.3648], ["N", 0.6667, 0.1667, 0.3648], ["N", 0.8333, 0.5, 0.3648], ["N", 0.0, 0.8333, 0.3648], ["N", 1.0, 0.3333, 0.3648], ["H", 0.3333, 1.0, 0.3429], ["H", 0.1667, 0.1667, 0.3429], ["H", 0.3333, 0.5, 0.3429], ["H", 0.5, 0.8333, 0.3429], ["H", 0.6667, 0.6667, 0.3429], ["H", 0.6667, 0.1667, 0.3429], ["H", 0.8333, 0.5, 0.3429], ["H", 0.0, 0.8333, 0.3429], ["H", 1.0, 0.3333, 0.3429], ["Ga", 0.0061, 0.5041, 0.9975], ["Ga", 0.1694, 0.8335, 0.0014], ["Ga", 0.0085, 0.0038, 0.9997], ["Ga", 0.1701, 0.3333, 0.0013], ["Ga", 0.3436, 0.6747, 0.0004], ["Ga", 0.3409, 0.1758, 0.0025], ["Ga", 0.4978, 0.5055, 0.9941], ["Ga", 0.6759, 0.8449, 0.9963], ["Ga", 0.5064, 0.0044, 0.0023], ["Ga", 0.672, 0.3406, 0.995], ["Ga", 0.8334, 0.6679, 0.0062], ["Ga", 0.8355, 0.166, 0.0063], ["N", 0.1712, 0.666, 0.0134], ["N", 0.3364, 0.0032, 0.0146], ["N", 0.1705, 0.1697, 0.0158], ["N", 0.3355, 0.5033, 0.0129], ["N", 0.5088, 0.8383, 0.0143], ["N", 0.5107, 0.3463, 0.0127], ["N", 0.6664, 0.6714, 0.0113], ["N", 0.8415, 0.003, 0.0148], ["N", 0.6729, 0.1759, 0.0135], ["N", 0.8395, 0.5026, 0.0126], ["N", 0.002, 0.8338, 0.0143], ["N", 0.0026, 0.3368, 0.0128], ["Ga", 0.1674, 0.6661, 0.0554], ["Ga", 0.3335, 0.0006, 0.0561], ["Ga", 0.167, 0.1668, 0.0565], ["Ga", 0.3348, 0.5006, 0.055], ["Ga", 0.5013, 0.8336, 0.0557], ["Ga", 0.5026, 0.3367, 0.0545], ["Ga", 0.6638, 0.6667, 0.0549], ["Ga", 0.8339, 0.9984, 0.0563], ["Ga", 0.6663, 0.1685, 0.0561], ["Ga", 0.8337, 0.4981, 0.0554], ["Ga", 0.0014, 0.8347, 0.0565], ["Ga", 0.0019, 0.3353, 0.056], ["N", 0.0, 0.5, 0.0693], ["N", 0.1667, 0.8333, 0.0693], ["N", 0.0, 0.0, 0.0693], ["N", 0.1667, 0.3333, 0.0693], ["N", 0.3333, 0.6667, 0.0693], ["N", 0.3333, 0.1667, 0.0693], ["N", 0.5, 0.5, 0.0693], ["N", 0.6667, 0.8333, 0.0693], ["N", 0.5, 0.0, 0.0693], ["N", 0.6667, 0.3333, 0.0693], ["N", 0.8333, 0.6667, 0.0693], ["N", 0.8333, 0.1667, 0.0693], ["Ga", 0.0, 0.5, 0.1113], ["Ga", 0.1667, 0.8333, 0.1113], ["Ga", 0.0, 0.0, 0.1113], ["Ga", 0.1667, 0.3333, 0.1113], ["Ga", 0.3333, 0.6667, 0.1113], ["Ga", 0.3333, 0.1667, 0.1113], ["Ga", 0.5, 0.5, 0.1113], ["Ga", 0.6667, 0.8333, 0.1113], ["Ga", 0.5, 0.0, 0.1113], ["Ga", 0.6667, 0.3333, 0.1113], ["Ga", 0.8333, 0.6667, 0.1113], ["Ga", 0.8333, 0.1667, 0.1113], ["N", 0.1667, 0.6667, 0.125], ["N", 0.3333, 1.0, 0.125], ["N", 0.1667, 0.1667, 0.125], ["N", 0.3333, 0.5, 0.125], ["N", 0.5, 0.8333, 0.125], ["N", 0.5, 0.3333, 0.125], ["N", 0.6667, 0.6667, 0.125], ["N", 0.8333, 1.0, 0.125], ["N", 0.6667, 0.1667, 0.125], ["N", 0.8333, 0.5, 0.125], ["N", 0.0, 0.8333, 0.125], ["N", 1.0, 0.3333, 0.125], ["Ga", 0.1667, 0.6667, 0.1669], ["Ga", 0.3333, 1.0, 0.1669], ["Ga", 0.1667, 0.1667, 0.1669], ["Ga", 0.3333, 0.5, 0.1669], ["Ga", 0.5, 0.8333, 0.1669], ["Ga", 0.5, 0.3333, 0.1669], ["Ga", 0.6667, 0.6667, 0.1669], ["Ga", 0.8333, 1.0, 0.1669], ["Ga", 0.6667, 0.1667, 0.1669], ["Ga", 0.8333, 0.5, 0.1669], ["Ga", 0.0, 0.8333, 0.1669], ["Ga", 1.0, 0.3333, 0.1669], ["N", 0.0, 0.5, 0.1806], ["N", 0.1667, 0.8333, 0.1806], ["N", 0.0, 0.0, 0.1806], ["N", 0.1667, 0.3333, 0.1806], ["N", 0.3333, 0.6667, 0.1806], ["N", 0.3333, 0.1667, 0.1806], ["N", 0.5, 0.5, 0.1806], ["N", 0.6667, 0.8333, 0.1806], ["N", 0.5, 0.0, 0.1806], ["N", 0.6667, 0.3333, 0.1806], ["N", 0.8333, 0.6667, 0.1806], ["N", 0.8333, 0.1667, 0.1806], ["Ga", 0.0, 0.5, 0.2225], ["Ga", 0.1667, 0.8333, 0.2225], ["Ga", 0.0, 0.0, 0.2225], ["Ga", 0.1667, 0.3333, 0.2225], ["Ga", 0.3333, 0.6667, 0.2225], ["Ga", 0.3333, 0.1667, 0.2225], ["Ga", 0.5, 0.5, 0.2225], ["Ga", 0.6667, 0.8333, 0.2225], ["Ga", 0.5, 0.0, 0.2225], ["Ga", 0.6667, 0.3333, 0.2225], ["Ga", 0.8333, 0.6667, 0.2225], ["Ga", 0.8333, 0.1667, 0.2225], ["N", 0.1667, 0.6667, 0.2363], ["N", 0.3333, 1.0, 0.2363], ["N", 0.1667, 0.1667, 0.2363], ["N", 0.3333, 0.5, 0.2363], ["N", 0.5, 0.8333, 0.2363], ["N", 0.5, 0.3333, 0.2363], ["N", 0.6667, 0.6667, 0.2363], ["N", 0.8333, 1.0, 0.2363], ["N", 0.6667, 0.1667, 0.2363], ["N", 0.8333, 0.5, 0.2363], ["N", 0.0, 0.8333, 0.2363], ["N", 1.0, 0.3333, 0.2363], ["H", 0.3333, 1.0, 0.2581], ["H", 0.1667, 0.1667, 0.2581], ["H", 0.3333, 0.5, 0.2581], ["H", 0.5, 0.8333, 0.2581], ["H", 0.6667, 0.6667, 0.2581], ["H", 0.6667, 0.1667, 0.2581], ["H", 0.8333, 0.5, 0.2581], ["H", 0.0, 0.8333, 0.2581], ["H", 1.0, 0.3333, 0.2581], ["N", 0.3492, 0.3592, 0.7034], ["O", 0.5806, 0.4693, 0.7565], ["N", 0.2712, 0.1249, 0.6463], ["O", 0.3755, 0.6975, 0.9601], ["Sc", 0.5469, 0.8917, 0.9354], ["O", 0.8832, 0.7624, 0.7339], ["O", 0.3564, 0.8789, 0.9174], ["O", 0.8416, 0.2747, 0.6931], ["N", 0.0666, 0.1722, 0.8286], ["O", 0.1862, 0.8565, 0.8126], ["O", 0.5026, 0.7145, 0.9113], ["Si", 0.2105, 0.5664, 0.7733], ["Sc", 0.1989, 0.0825, 0.827], ["O", 0.8416, 0.1806, 0.8631], ["Sc", 0.343, 0.4762, 0.6657], ["N", 0.7941, 0.8624, 0.6875], ["Sc", 0.3415, 0.0038, 0.9473], ["Si", 0.6281, 0.3544, 0.759], ["O", 0.4754, 0.7421, 0.8394], ["Sc", 0.5115, 0.35, 0.9387], ["O", 0.5597, 0.6821, 0.7902], ["Sc", 0.4212, 0.2138, 0.7084], ["Si", 0.3128, 0.9982, 0.6549], ["N", 0.8606, 0.4239, 0.8841], ["Sc", 0.1149, 0.3325, 0.9218], ["O", 0.4209, 0.9179, 0.7405], ["O", 0.8755, 0.2071, 0.7795], ["O", 0.8926, 0.5391, 0.6956], ["O", 0.6288, 0.0325, 0.8997], ["O", 0.4361, 0.6501, 0.6972], ["O", 0.9182, 0.7198, 0.7955], ["O", 0.8425, 0.9845, 0.8902], ["O", 0.1485, 0.4276, 0.7945], ["O", 0.9833, 0.6581, 0.8473], ["N", 0.039, 0.0136, 0.9602], ["O", 0.6265, 0.9987, 0.6794], ["O", 0.3448, 0.8407, 0.8624], ["Sc", 0.102, 0.3747, 0.8369], ["Si", 0.7984, 0.1061, 0.895], ["Si", 0.5803, 0.6927, 0.8258], ["O", 0.062, 0.6659, 0.9035], ["Sc", 0.002, 0.6547, 0.7325], ["O", 0.8266, 0.6979, 0.6426], ["O", 0.4317, 0.0621, 0.8088], ["Sc", 0.1808, 0.677, 0.9352], ["N", 0.312, 0.5746, 0.7448], ["N", 0.9803, 0.9892, 0.6392], ["O", 0.6451, 0.7492, 0.7392], ["N", 0.0554, 0.1702, 0.6849], ["Sc", 0.879, 0.9886, 0.9355], ["Si", 0.272, 0.5972, 0.7107], ["N", 0.2499, 0.5354, 0.9168], ["O", 0.0161, 0.5015, 0.9575], ["N", 0.1649, 0.8674, 0.742], ["O", 0.1297, 0.5449, 0.862], ["Si", 0.0075, 0.5774, 0.8742], ["Sc", 0.6784, 0.4923, 0.665], ["Sc", 0.3281, 0.0166, 0.771], ["Sc", 0.0067, 0.3302, 0.6639], ["Sc", 0.8138, 0.0649, 0.6983], ["Sc", 0.5455, 0.8049, 0.6674], ["Sc", 0.4414, 0.0136, 0.8842], ["N", 0.892, 0.2087, 0.9227], ["O", 0.629, 0.9598, 0.7855], ["O", 0.7443, 0.8265, 0.8251], ["Sc", 0.3421, 0.6507, 0.8759], ["O", 0.1988, 0.843, 0.642], ["N", 0.6851, 0.3605, 0.9548], ["N", 0.8942, 0.9818, 0.7727], ["O", 0.4667, 0.0444, 0.6396], ["O", 0.7393, 0.0388, 0.7355], ["Sc", 0.7745, 0.7687, 0.7817], ["O", 0.2953, 0.4554, 0.855], ["O", 0.6758, 0.3457, 0.792], ["N", 0.6233, 0.3097, 0.6918], ["N", 0.7856, 0.3973, 0.7435], ["N", 0.3603, 0.674, 0.6436], ["Sc", 0.4799, 0.5289, 0.7309], ["Sc", 0.8841, 0.3888, 0.7836], ["Sc", 0.8953, 0.9907, 0.8461], ["O", 0.3751, 0.2874, 0.8286], ["O", 0.0235, 0.4918, 0.6387], ["O", 0.0623, 0.5578, 0.7634], ["Sc", 0.5382, 0.257, 0.823], ["O", 0.0147, 0.9059, 0.8392], ["Si", 0.0219, 0.7761, 0.8231], ["O", 0.1057, 0.2398, 0.7418], ["O", 0.6922, 0.8354, 0.6368], ["N", 0.3385, 0.1855, 0.9624], ["O", 0.6305, 0.2207, 0.855], ["Si", 0.1781, 0.2346, 0.7122], ["O", 0.4268, 0.3518, 0.883], ["O", 0.2878, 0.0794, 0.8673], ["O", 0.206, 0.1014, 0.718], ["O", 0.1829, 0.8247, 0.9625], ["O", 0.1887, 0.0835, 0.7813], ["N", 0.1711, 0.477, 0.6861], ["Si", 0.75, 0.7447, 0.7145], ["Si", 0.3155, 0.1894, 0.893], ["Si", 0.8345, 0.8485, 0.6527], ["N", 0.1886, 0.1887, 0.9135], ["Si", 0.4049, 0.5967, 0.936], ["O", 0.8298, 0.1845, 0.6401], ["Sc", 0.3758, 0.8553, 0.8219], ["O", 0.1594, 0.296, 0.9619], ["N", 0.5727, 0.5517, 0.8404], ["Sc", 0.6626, 0.1847, 0.6613], ["Si", 0.4231, 0.4218, 0.8511], ["O", 0.1627, 0.2954, 0.6384], ["N", 0.7068, 0.8967, 0.958], ["Si", 0.7791, 0.0438, 0.7689], ["O", 0.5088, 0.0147, 0.9633], ["Sc", 0.1749, 0.6491, 0.6606], ["Sc", 0.5011, 0.7968, 0.7615], ["Si", 0.2878, 0.8734, 0.7194], ["Si", 0.7858, 0.3788, 0.7076], ["N", 0.2139, 0.7133, 0.7048], ["Sc", 0.0624, 0.1942, 0.7838], ["O", 0.318, 0.7156, 0.7889], ["O", 0.6902, 0.3562, 0.6377], ["Si", 0.8017, 0.3072, 0.8571], ["O", 0.338, 0.9909, 0.6903], ["N", 0.4751, 0.5093, 0.9532], ["O", 0.5131, 0.4924, 0.6427], ["O", 0.8944, 0.3708, 0.8277], ["Sc", 0.8492, 0.3827, 0.9304], ["O", 0.4235, 0.1571, 0.9125], ["Sc", 0.056, 0.9716, 0.7466], ["O", 0.4841, 0.2045, 0.7499], ["Si", 0.1839, 0.1628, 0.9504], ["Si", 0.117, 0.1338, 0.654], ["O", 0.6532, 0.5895, 0.7009]]}, "structure_after_r2scan": {"lattice_angstrom": [[9.567, 5.524, 0.0], [-9.567, 5.524, 0.0], [0.0, 0.0, 46.682]], "sites_fractional": [["Ga", 0.9981, 0.4967, 0.5999], ["Ga", 0.1646, 0.8306, 0.6002], ["Ga", 0.9937, 0.9948, 0.5994], ["Ga", 0.1638, 0.3288, 0.5985], ["Ga", 0.337, 0.6669, 0.6038], ["Ga", 0.3235, 0.1634, 0.6041], ["Ga", 0.4998, 0.4975, 0.6032], ["Ga", 0.6647, 0.8328, 0.5978], ["Ga", 0.4919, 0.003, 0.6], ["Ga", 0.6659, 0.3351, 0.5997], ["Ga", 0.8304, 0.6669, 0.6017], ["Ga", 0.8298, 0.1638, 0.6012], ["N", 0.1684, 0.6661, 0.5878], ["N", 0.3258, 0.0005, 0.5869], ["N", 0.1624, 0.1614, 0.5865], ["N", 0.3334, 0.4982, 0.5881], ["N", 0.4981, 0.8374, 0.5877], ["N", 0.4924, 0.3277, 0.5885], ["N", 0.6632, 0.6625, 0.5869], ["N", 0.8306, 0.0002, 0.5858], ["N", 0.6628, 0.1652, 0.5872], ["N", 0.8342, 0.5038, 0.5871], ["N", 0.9977, 0.8288, 0.5872], ["N", 0.9971, 0.3297, 0.5865], ["Ga", 0.1677, 0.6668, 0.5459], ["Ga", 0.3321, 0.0008, 0.5454], ["Ga", 0.167, 0.1658, 0.5451], ["Ga", 0.3343, 0.5006, 0.5461], ["Ga", 0.499, 0.8338, 0.5456], ["Ga", 0.4978, 0.3322, 0.5463], ["Ga", 0.6661, 0.665, 0.5453], ["Ga", 0.8334, 0.001, 0.5447], ["Ga", 0.6664, 0.1663, 0.5455], ["Ga", 0.8339, 0.5013, 0.5454], ["Ga", 0.9996, 0.8322, 0.5454], ["Ga", 0.9994, 0.3326, 0.5451], ["N", 0.0, 0.5, 0.5317], ["N", 0.1667, 0.8333, 0.5317], ["N", 0.0, 0.0, 0.5317], ["N", 0.1667, 0.3333, 0.5317], ["N", 0.3333, 0.6667, 0.5317], ["N", 0.3333, 0.1667, 0.5317], ["N", 0.5, 0.5, 0.5317], ["N", 0.6667, 0.8333, 0.5317], ["N", 0.5, 0.0, 0.5317], ["N", 0.6667, 0.3333, 0.5317], ["N", 0.8333, 0.6667, 0.5317], ["N", 0.8333, 0.1667, 0.5317], ["Ga", 0.0, 0.5, 0.4898], ["Ga", 0.1667, 0.8333, 0.4898], ["Ga", 0.0, 0.0, 0.4898], ["Ga", 0.1667, 0.3333, 0.4898], ["Ga", 0.3333, 0.6667, 0.4898], ["Ga", 0.3333, 0.1667, 0.4898], ["Ga", 0.5, 0.5, 0.4898], ["Ga", 0.6667, 0.8333, 0.4898], ["Ga", 0.5, 0.0, 0.4898], ["Ga", 0.6667, 0.3333, 0.4898], ["Ga", 0.8333, 0.6667, 0.4898], ["Ga", 0.8333, 0.1667, 0.4898], ["N", 0.1667, 0.6667, 0.476], ["N", 0.3333, 1.0, 0.476], ["N", 0.1667, 0.1667, 0.476], ["N", 0.3333, 0.5, 0.476], ["N", 0.5, 0.8333, 0.476], ["N", 0.5, 0.3333, 0.476], ["N", 0.6667, 0.6667, 0.476], ["N", 0.8333, 1.0, 0.476], ["N", 0.6667, 0.1667, 0.476], ["N", 0.8333, 0.5, 0.476], ["N", 0.0, 0.8333, 0.476], ["N", 1.0, 0.3333, 0.476], ["Ga", 0.1667, 0.6667, 0.4341], ["Ga", 0.3333, 1.0, 0.4341], ["Ga", 0.1667, 0.1667, 0.4341], ["Ga", 0.3333, 0.5, 0.4341], ["Ga", 0.5, 0.8333, 0.4341], ["Ga", 0.5, 0.3333, 0.4341], ["Ga", 0.6667, 0.6667, 0.4341], ["Ga", 0.8333, 1.0, 0.4341], ["Ga", 0.6667, 0.1667, 0.4341], ["Ga", 0.8333, 0.5, 0.4341], ["Ga", 0.0, 0.8333, 0.4341], ["Ga", 1.0, 0.3333, 0.4341], ["N", 0.0, 0.5, 0.4204], ["N", 0.1667, 0.8333, 0.4204], ["N", 0.0, 0.0, 0.4204], ["N", 0.1667, 0.3333, 0.4204], ["N", 0.3333, 0.6667, 0.4204], ["N", 0.3333, 0.1667, 0.4204], ["N", 0.5, 0.5, 0.4204], ["N", 0.6667, 0.8333, 0.4204], ["N", 0.5, 0.0, 0.4204], ["N", 0.6667, 0.3333, 0.4204], ["N", 0.8333, 0.6667, 0.4204], ["N", 0.8333, 0.1667, 0.4204], ["Ga", 0.0, 0.5, 0.3785], ["Ga", 0.1667, 0.8333, 0.3785], ["Ga", 0.0, 0.0, 0.3785], ["Ga", 0.1667, 0.3333, 0.3785], ["Ga", 0.3333, 0.6667, 0.3785], ["Ga", 0.3333, 0.1667, 0.3785], ["Ga", 0.5, 0.5, 0.3785], ["Ga", 0.6667, 0.8333, 0.3785], ["Ga", 0.5, 0.0, 0.3785], ["Ga", 0.6667, 0.3333, 0.3785], ["Ga", 0.8333, 0.6667, 0.3785], ["Ga", 0.8333, 0.1667, 0.3785], ["N", 0.1667, 0.6667, 0.3648], ["N", 0.3333, 1.0, 0.3648], ["N", 0.1667, 0.1667, 0.3648], ["N", 0.3333, 0.5, 0.3648], ["N", 0.5, 0.8333, 0.3648], ["N", 0.5, 0.3333, 0.3648], ["N", 0.6667, 0.6667, 0.3648], ["N", 0.8333, 1.0, 0.3648], ["N", 0.6667, 0.1667, 0.3648], ["N", 0.8333, 0.5, 0.3648], ["N", 0.0, 0.8333, 0.3648], ["N", 1.0, 0.3333, 0.3648], ["H", 0.3333, 1.0, 0.3429], ["H", 0.1667, 0.1667, 0.3429], ["H", 0.3333, 0.5, 0.3429], ["H", 0.5, 0.8333, 0.3429], ["H", 0.6667, 0.6667, 0.3429], ["H", 0.6667, 0.1667, 0.3429], ["H", 0.8333, 0.5, 0.3429], ["H", 0.0, 0.8333, 0.3429], ["H", 1.0, 0.3333, 0.3429], ["Ga", 0.0043, 0.5014, 0.9988], ["Ga", 0.167, 0.8308, 0.0017], ["Ga", 0.0061, 0.0013, 0.0001], ["Ga", 0.1678, 0.3304, 0.0005], ["Ga", 0.3412, 0.6716, 0.0006], ["Ga", 0.3388, 0.1736, 0.0022], ["Ga", 0.4953, 0.5022, 0.9939], ["Ga", 0.6739, 0.843, 0.9964], ["Ga", 0.5039, 0.0021, 0.0022], ["Ga", 0.6705, 0.3399, 0.9946], ["Ga", 0.832, 0.6657, 0.0058], ["Ga", 0.8336, 0.1638, 0.0052], ["N", 0.1705, 0.6647, 0.0141], ["N", 0.3345, 0.0012, 0.0147], ["N", 0.1692, 0.1684, 0.0158], ["N", 0.3332, 0.5002, 0.0128], ["N", 0.5067, 0.8362, 0.0144], ["N", 0.5086, 0.3441, 0.0126], ["N", 0.6646, 0.6688, 0.0114], ["N", 0.8395, 0.0013, 0.0148], ["N", 0.6712, 0.174, 0.0133], ["N", 0.8375, 0.5007, 0.0131], ["N", 0.0002, 0.8316, 0.0146], ["N", 0.0012, 0.3333, 0.0132], ["Ga", 0.1676, 0.6661, 0.0555], ["Ga", 0.3334, 0.0006, 0.056], ["Ga", 0.167, 0.167, 0.0563], ["Ga", 0.3341, 0.4998, 0.0548], ["Ga", 0.5011, 0.8335, 0.0555], ["Ga", 0.5023, 0.3365, 0.0542], ["Ga", 0.6635, 0.6664, 0.0546], ["Ga", 0.8337, 0.9987, 0.0561], ["Ga", 0.6664, 0.1686, 0.0556], ["Ga", 0.8333, 0.4981, 0.0554], ["Ga", 0.001, 0.8343, 0.0564], ["Ga", 0.0016, 0.3343, 0.0557], ["N", 0.0, 0.5, 0.0693], ["N", 0.1667, 0.8333, 0.0693], ["N", 0.0, 0.0, 0.0693], ["N", 0.1667, 0.3333, 0.0693], ["N", 0.3333, 0.6667, 0.0693], ["N", 0.3333, 0.1667, 0.0693], ["N", 0.5, 0.5, 0.0693], ["N", 0.6667, 0.8333, 0.0693], ["N", 0.5, 0.0, 0.0693], ["N", 0.6667, 0.3333, 0.0693], ["N", 0.8333, 0.6667, 0.0693], ["N", 0.8333, 0.1667, 0.0693], ["Ga", 0.0, 0.5, 0.1113], ["Ga", 0.1667, 0.8333, 0.1113], ["Ga", 0.0, 0.0, 0.1113], ["Ga", 0.1667, 0.3333, 0.1113], ["Ga", 0.3333, 0.6667, 0.1113], ["Ga", 0.3333, 0.1667, 0.1113], ["Ga", 0.5, 0.5, 0.1113], ["Ga", 0.6667, 0.8333, 0.1113], ["Ga", 0.5, 0.0, 0.1113], ["Ga", 0.6667, 0.3333, 0.1113], ["Ga", 0.8333, 0.6667, 0.1113], ["Ga", 0.8333, 0.1667, 0.1113], ["N", 0.1667, 0.6667, 0.125], ["N", 0.3333, 1.0, 0.125], ["N", 0.1667, 0.1667, 0.125], ["N", 0.3333, 0.5, 0.125], ["N", 0.5, 0.8333, 0.125], ["N", 0.5, 0.3333, 0.125], ["N", 0.6667, 0.6667, 0.125], ["N", 0.8333, 1.0, 0.125], ["N", 0.6667, 0.1667, 0.125], ["N", 0.8333, 0.5, 0.125], ["N", 0.0, 0.8333, 0.125], ["N", 1.0, 0.3333, 0.125], ["Ga", 0.1667, 0.6667, 0.1669], ["Ga", 0.3333, 1.0, 0.1669], ["Ga", 0.1667, 0.1667, 0.1669], ["Ga", 0.3333, 0.5, 0.1669], ["Ga", 0.5, 0.8333, 0.1669], ["Ga", 0.5, 0.3333, 0.1669], ["Ga", 0.6667, 0.6667, 0.1669], ["Ga", 0.8333, 1.0, 0.1669], ["Ga", 0.6667, 0.1667, 0.1669], ["Ga", 0.8333, 0.5, 0.1669], ["Ga", 0.0, 0.8333, 0.1669], ["Ga", 1.0, 0.3333, 0.1669], ["N", 0.0, 0.5, 0.1806], ["N", 0.1667, 0.8333, 0.1806], ["N", 0.0, 0.0, 0.1806], ["N", 0.1667, 0.3333, 0.1806], ["N", 0.3333, 0.6667, 0.1806], ["N", 0.3333, 0.1667, 0.1806], ["N", 0.5, 0.5, 0.1806], ["N", 0.6667, 0.8333, 0.1806], ["N", 0.5, 0.0, 0.1806], ["N", 0.6667, 0.3333, 0.1806], ["N", 0.8333, 0.6667, 0.1806], ["N", 0.8333, 0.1667, 0.1806], ["Ga", 0.0, 0.5, 0.2225], ["Ga", 0.1667, 0.8333, 0.2225], ["Ga", 0.0, 0.0, 0.2225], ["Ga", 0.1667, 0.3333, 0.2225], ["Ga", 0.3333, 0.6667, 0.2225], ["Ga", 0.3333, 0.1667, 0.2225], ["Ga", 0.5, 0.5, 0.2225], ["Ga", 0.6667, 0.8333, 0.2225], ["Ga", 0.5, 0.0, 0.2225], ["Ga", 0.6667, 0.3333, 0.2225], ["Ga", 0.8333, 0.6667, 0.2225], ["Ga", 0.8333, 0.1667, 0.2225], ["N", 0.1667, 0.6667, 0.2363], ["N", 0.3333, 1.0, 0.2363], ["N", 0.1667, 0.1667, 0.2363], ["N", 0.3333, 0.5, 0.2363], ["N", 0.5, 0.8333, 0.2363], ["N", 0.5, 0.3333, 0.2363], ["N", 0.6667, 0.6667, 0.2363], ["N", 0.8333, 1.0, 0.2363], ["N", 0.6667, 0.1667, 0.2363], ["N", 0.8333, 0.5, 0.2363], ["N", 0.0, 0.8333, 0.2363], ["N", 1.0, 0.3333, 0.2363], ["H", 0.3333, 1.0, 0.2581], ["H", 0.1667, 0.1667, 0.2581], ["H", 0.3333, 0.5, 0.2581], ["H", 0.5, 0.8333, 0.2581], ["H", 0.6667, 0.6667, 0.2581], ["H", 0.6667, 0.1667, 0.2581], ["H", 0.8333, 0.5, 0.2581], ["H", 0.0, 0.8333, 0.2581], ["H", 1.0, 0.3333, 0.2581], ["N", 0.3391, 0.3521, 0.7036], ["O", 0.5662, 0.459, 0.7572], ["N", 0.2663, 0.1222, 0.6466], ["O", 0.3696, 0.6908, 0.9607], ["Sc", 0.5372, 0.8828, 0.9355], ["O", 0.8707, 0.7524, 0.734], ["O", 0.3435, 0.8662, 0.9184], ["O", 0.8327, 0.2711, 0.6925], ["N", 0.0477, 0.1604, 0.8292], ["O", 0.143, 0.8292, 0.8179], ["O", 0.4912, 0.7061, 0.9114], ["Si", 0.1905, 0.5553, 0.7731], ["Sc", 0.1728, 0.0591, 0.8278], ["O", 0.8215, 0.1628, 0.8629], ["Sc", 0.3379, 0.4707, 0.6663], ["N", 0.7847, 0.8526, 0.6876], ["Sc", 0.333, 0.9958, 0.9471], ["Si", 0.6102, 0.3415, 0.7591], ["O", 0.4352, 0.7208, 0.8377], ["Sc", 0.506, 0.3443, 0.9375], ["O", 0.5335, 0.6683, 0.79], ["Sc", 0.4074, 0.204, 0.707], ["Si", 0.3062, 0.994, 0.6546], ["N", 0.8275, 0.3956, 0.8837], ["Sc", 0.1087, 0.3216, 0.92], ["O", 0.4085, 0.9117, 0.7396], ["O", 0.8676, 0.1991, 0.7794], ["O", 0.8721, 0.5293, 0.6959], ["O", 0.6192, 0.027, 0.9014], ["O", 0.4244, 0.6436, 0.6979], ["O", 0.8763, 0.696, 0.8007], ["O", 0.8282, 0.976, 0.8912], ["O", 0.1339, 0.4215, 0.7955], ["O", 0.9463, 0.646, 0.8539], ["N", 0.0329, 0.0079, 0.9609], ["O", 0.6186, 0.9912, 0.678], ["O", 0.3247, 0.8261, 0.8649], ["Sc", 0.0787, 0.3607, 0.8373], ["Si", 0.7882, 0.1005, 0.8961], ["Si", 0.5488, 0.6796, 0.8257], ["O", 0.0135, 0.6101, 0.9092], ["Sc", 0.9897, 0.6477, 0.732], ["O", 0.8225, 0.6928, 0.6426], ["O", 0.3951, 0.0354, 0.8089], ["Sc", 0.1715, 0.6663, 0.9366], ["N", 0.2937, 0.5618, 0.745], ["N", 0.975, 0.9841, 0.6398], ["O", 0.6323, 0.7423, 0.7396], ["N", 0.0476, 0.1661, 0.6848], ["Sc", 0.8742, 0.9791, 0.9351], ["Si", 0.26, 0.5894, 0.7109], ["N", 0.2396, 0.5265, 0.918], ["O", 0.0141, 0.4965, 0.9598], ["N", 0.1512, 0.8584, 0.7416], ["O", 0.1048, 0.5333, 0.8634], ["Si", 0.9746, 0.5509, 0.8763], ["Sc", 0.6748, 0.4877, 0.6661], ["Sc", 0.3171, 0.0121, 0.769], ["Sc", 0.999, 0.328, 0.6635], ["Sc", 0.8116, 0.0608, 0.6957], ["Sc", 0.5415, 0.7968, 0.6681], ["Sc", 0.4322, 0.0033, 0.8842], ["N", 0.8887, 0.2073, 0.9227], ["O", 0.6238, 0.9529, 0.7821], ["O", 0.711, 0.818, 0.8258], ["Sc", 0.3239, 0.6367, 0.8762], ["O", 0.1932, 0.8393, 0.6414], ["N", 0.6826, 0.3643, 0.9546], ["N", 0.8854, 0.9726, 0.7735], ["O", 0.4602, 0.0416, 0.6393], ["O", 0.7521, 0.044, 0.7333], ["Sc", 0.7523, 0.762, 0.7838], ["O", 0.2648, 0.4301, 0.8581], ["O", 0.649, 0.3216, 0.7922], ["N", 0.6102, 0.2994, 0.6915], ["N", 0.766, 0.3798, 0.7439], ["N", 0.3578, 0.6715, 0.6436], ["Sc", 0.4672, 0.522, 0.7321], ["Sc", 0.8639, 0.3742, 0.7835], ["Sc", 0.8676, 0.9843, 0.8461], ["O", 0.3522, 0.2711, 0.8293], ["O", 0.0182, 0.4905, 0.6385], ["O", 0.0413, 0.5442, 0.763], ["Sc", 0.5088, 0.2313, 0.8228], ["O", 0.9827, 0.8937, 0.8424], ["Si", 0.98, 0.7559, 0.8281], ["O", 0.0973, 0.2302, 0.7421], ["O", 0.688, 0.8303, 0.6369], ["N", 0.3337, 0.1801, 0.9623], ["O", 0.6033, 0.1906, 0.8539], ["Si", 0.1685, 0.2273, 0.7124], ["O", 0.4147, 0.338, 0.883], ["O", 0.2743, 0.0646, 0.8674], ["O", 0.1939, 0.0922, 0.7174], ["O", 0.1749, 0.8179, 0.9631], ["O", 0.1729, 0.0691, 0.7817], ["N", 0.1641, 0.4729, 0.6853], ["Si", 0.7372, 0.736, 0.7151], ["Si", 0.3051, 0.176, 0.8929], ["Si", 0.8288, 0.8418, 0.6531], ["N", 0.1794, 0.1754, 0.9137], ["Si", 0.3964, 0.5885, 0.9362], ["O", 0.8247, 0.1774, 0.6402], ["Sc", 0.3242, 0.8285, 0.8234], ["O", 0.1537, 0.2893, 0.9613], ["N", 0.5423, 0.5439, 0.842], ["Sc", 0.6548, 0.1792, 0.6612], ["Si", 0.3985, 0.4057, 0.8517], ["O", 0.1573, 0.2915, 0.6385], ["N", 0.7031, 0.8941, 0.9582], ["Si", 0.776, 0.0382, 0.7671], ["O", 0.5001, 0.0066, 0.9635], ["Sc", 0.172, 0.6461, 0.6601], ["Sc", 0.4815, 0.7867, 0.7625], ["Si", 0.2744, 0.8646, 0.7189], ["Si", 0.7709, 0.3678, 0.7079], ["N", 0.2006, 0.7043, 0.7047], ["Sc", 0.0539, 0.1862, 0.7844], ["O", 0.2931, 0.7089, 0.7876], ["O", 0.687, 0.3537, 0.638], ["Si", 0.7746, 0.2837, 0.8563], ["O", 0.3262, 0.9814, 0.6898], ["N", 0.4683, 0.5021, 0.9532], ["O", 0.5085, 0.4898, 0.643], ["O", 0.8696, 0.354, 0.8276], ["Sc", 0.8532, 0.3949, 0.9298], ["O", 0.4147, 0.1462, 0.9123], ["Sc", 0.0414, 0.9644, 0.7464], ["O", 0.4664, 0.1949, 0.7488], ["Si", 0.1778, 0.1555, 0.9504], ["Si", 0.1113, 0.1305, 0.6543], ["O", 0.6383, 0.5814, 0.7013]]}, "definitions": "The barrier for holes is the channel's valence edge less the insulator's, and that for electrons is the insulator's conduction edge less the channel's. By our own rule, the glass's valence edge passes over one filled level for every 20 anions, which in oxides usually puts it 0.2 to 0.7 eV under the highest, and with nitrogen can put it further. Its conduction edge passes over up to as many empty levels that are spread over fewer than ten atoms.", "run_times": ["r²SCAN and HSE06 on the channel's crystal (4 atoms): 11 s on 16 vCPUs (Intel Xeon).", "melt, quench and vibrations of the glass with PET-MAD, 6 runs (112 atoms): 1,580 to 2,376 s each on 4 vCPUs (AMD EPYC, Intel Xeon).", "r²SCAN relaxation of the glass in the DFT code, 6 runs (112 atoms): 109 to 357 s each on 16 vCPUs (AMD EPYC, Intel Xeon).", "levels of the glass in the DFT code, once with HSE06 and twice with dielectric-dependent PBE0, 6 runs (112 atoms): 243 to 431 s each on 16 vCPUs (AMD EPYC, Intel Xeon).", "melt and quench of the insulator on the channel with PET-MAD, 10 runs (300 atoms): 1,520 to 2,464 s each on 16 vCPUs (AMD EPYC).", "r²SCAN relaxation of the stack in the DFT code, 10 runs (390 atoms): 380 to 818 s each on 16 vCPUs (AMD EPYC, Intel Xeon)."]}